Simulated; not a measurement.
{"formula": "Cu4Au3In", "space_group": "Pmma", "property": "electric field gradients and quadrupole couplings", "method": {"name": "r²SCAN", "program": "dft", "known_error": "In our tests on 74 crystals, 83 quadrupole couplings of various elements lay typically 10% from the measured ones, and within 25% four times in five, though small ones can be far off."}, "notes": ["The gradients are for atoms at rest. Vzz is the tensor's principal value of largest size. A coupling is the size of eQVzz/h, for the isotope's tabulated quadrupole moment Q (Stone, IAEA, INDC(NDS)-0833, 2021). A site's number counts its element's sites in the structure's order. The gradients are calculated with harder PAW data than usual, which can change the gradients at elements other than Au by about a tenth.", "Spin–orbit coupling is left out, which can move the gradients at and beside Au and In. In our tests it moved some heavy elements' by next to nothing, and Bi's in Bi₂Se₃ by over half."], "caution": "Some of these results are doubtful; see the notes after them.", "values": {"sites": {"Cu1": {"Vzz_1e21_V_per_m2": 1.48, "asymmetry": 0.87, "isotope": "63Cu", "quadrupole_coupling_size_MHz": 7.86, "highest_NQR_line_MHz": 4.4}, "Cu2": {"Vzz_1e21_V_per_m2": -1.52, "asymmetry": 0.86, "isotope": "63Cu", "quadrupole_coupling_size_MHz": 8.09, "highest_NQR_line_MHz": 4.52}, "In": {"Vzz_1e21_V_per_m2": 1.52, "asymmetry": 0.23, "isotope": "115In", "quadrupole_coupling_size_MHz": 28.4, "highest_NQR_line_MHz": 4.71}}}, "structure": {"cell": {"a": 8.98, "b": 5.749, "c": 4.627}, "sites": [["Cu", "4g", 0, 0.2434, 0], ["Cu", "4k", 0.25, 0.2433, 0.3742], ["Au", "2c", 0, 0, 0.5], ["Au", "2e", 0.25, 0, 0.8883], ["Au", "2f", 0.25, 0.5, 0.8918], ["In", "2d", 0, 0.5, 0.5]], "relaxed_in": "r²SCAN", "starting_structure": "a calculated one from the Alexandria database"}, "ground_state": {"method": "r²SCAN", "program": "dft", "energy_above_hull_meV_per_atom": 44, "magnetic_order": "none"}, "notes_on_the_results": {"notes": ["At Au1, a coarser mesh of k-points changes the gradient by 8%.", "At Au2, a coarser mesh of k-points changes the gradient by 24%.", "At Au3, a coarser mesh of k-points changes the gradient by 8%.", "By Löwdin's projections, Au1's d orbitals hold 9.73 electrons, and dxy + dx²−y² − (dxz + dyz)/2 − dz² is −0.02, with z along the axis of Vzz; Au2's d orbitals hold 9.76 electrons, and dxy + dx²−y² − (dxz + dyz)/2 − dz² is 0.00, with z along the axis of Vzz; Au3's d orbitals hold 9.72 electrons, and dxy + dx²−y² − (dxz + dyz)/2 − dz² is −0.02, with z along the axis of Vzz. These counts move charge from anions to cations, so they compare only between sites with like neighbours, and to about 0.03 electron. A positive imbalance makes Vzz more positive, but uneven p orbitals, which aren't counted, often outweigh it.", "At Cu1, Cu2 and In, a coarser mesh of k-points may change the gradient by up to a quarter, or by 0.04 × 10²¹ V/m² where it is small.", "Where the asymmetry is near 1, Vzz's sign and axis say little."]}, "run_times": {"this_property": ["r²SCAN single point with electric field gradients, 2 runs (16 atoms, 800 eV cutoff): 84 s (792 k-points) and 84 s (378 k-points) on 16 vCPUs (Intel Xeon).", "r²SCAN single point (16 atoms, 378 k-points): 73 s on 16 vCPUs (Intel Xeon).", "Together these used 64 vCPU-minutes."]}}